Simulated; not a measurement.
{"series": "Exchange of X in MoO2X2 with NH3, in the gas", "what_changes": "the ligand X", "about": "These values are gathered from the members' own records, and the series may have further members that aren't given here. A pair of members is compared in the methods that have both. The methods disagree on it if two put it in opposite orders, each by more than any stated margin, and it's otherwise too close to tell if one is within that margin. Signs are counted likewise. A percentage is null where the mean size is within the margin. Agreement between methods doesn't show that they're right.", "quantities": [{"quantity": "the reaction's enthalpy at 298 K, in kJ/mol", "methods_and_checks": ["Single points, in Gaussian bases, on PBE0-D3(BJ) structures, with shared vibrational and spin–orbit terms. CCSD(T) is in a triple-zeta basis, with MP2's correction to quadruple zeta. A member may never have been made. The check that follows covers only the members that are marked as within it. On 30 measured exchange enthalpies (nearly all the mean, per ligand, of replacing all of a centre's halides, methyls or hydrides with HF or water), ωB97M-V is off by a mean of 5 kJ/mol (11%), and passes the marks that were set beforehand."], "members": [{"member": "MoO2F2 (X = F)", "ωB97M-V": 42.0, "PBE0-D3(BJ)": 36.7, "r²SCAN-D4": 47.7, "ωB97M(2)": 42.9, "CCSD(T)": 32.7}, {"member": "MoO2Cl2 (X = Cl)", "ωB97M-V": 38.9, "PBE0-D3(BJ)": 42.0, "r²SCAN-D4": 45.6, "ωB97M(2)": 46.7, "CCSD(T)": 40.1}, {"member": "MoO2Br2 (X = Br)", "ωB97M-V": 43.3, "PBE0-D3(BJ)": 49.3, "r²SCAN-D4": 51.4, "ωB97M(2)": 56.9, "CCSD(T)": 49.3}, {"member": "MoO2I2 (X = I)", "ωB97M-V": 38.5, "PBE0-D3(BJ)": 48.6, "r²SCAN-D4": 48.7, "ωB97M(2)": 58.2, "CCSD(T)": 50.2}, {"member": "MoO2(acac)2 (X = acac, acetylacetonato)", "ωB97M-V": 68.5, "PBE0-D3(BJ)": 58.1, "r²SCAN-D4": 68.8, "ωB97M(2)": 76.5, "CCSD(T)": 75.5}, {"member": "MoO2(Me-amd)2 (X = Me-amd, N,N'-dimethylacetamidinato)", "ωB97M-V": 42.5, "PBE0-D3(BJ)": 36.9, "r²SCAN-D4": 42.0, "ωB97M(2)": 55.4, "CCSD(T)": 56.7}, {"member": "MoO2(iPr-amd)2 (X = iPr-amd, N,N'-diisopropylacetamidinato)", "ωB97M-V": 60.3, "PBE0-D3(BJ)": 47.5, "r²SCAN-D4": 51.3, "ωB97M(2)": 71.8}, {"member": "MoO2(tBu-amd)2 (X = tBu-amd, N,N'-di-tert-butylacetamidinato)", "ωB97M-V": 35.0, "PBE0-D3(BJ)": 20.4, "r²SCAN-D4": 25.4, "ωB97M(2)": 46.9}], "agreement": {"margin": 4.0, "all methods": {"on_each_member's_sign": {"agree": 8, "disagree": 0}, "on_each_pair's_order": {"agree": 13, "disagree": 4, "too_close_to_tell": 11}}, "PBE0-D3(BJ) against ωB97M-V": {"on_each_member's_sign": {"agree": 8, "disagree": 0}, "on_each_pair's_order": {"agree": 15, "disagree": 0, "too_close_to_tell": 13}, "mean_difference": -3.69, "mean_absolute_difference_as_percent_of_the_mean_size": 18.4, "mean_absolute_difference_in_changes_between_members_as_percent_of_their_mean_size": 86.1}, "r²SCAN-D4 against ωB97M-V": {"on_each_member's_sign": {"agree": 8, "disagree": 0}, "on_each_pair's_order": {"agree": 14, "disagree": 0, "too_close_to_tell": 14}, "mean_difference": 1.49, "mean_absolute_difference_as_percent_of_the_mean_size": 13.6, "mean_absolute_difference_in_changes_between_members_as_percent_of_their_mean_size": 70.3}, "ωB97M(2) against ωB97M-V": {"on_each_member's_sign": {"agree": 8, "disagree": 0}, "on_each_pair's_order": {"agree": 16, "disagree": 0, "too_close_to_tell": 12}, "mean_difference": 10.8, "mean_absolute_difference_as_percent_of_the_mean_size": 23.4, "mean_absolute_difference_in_changes_between_members_as_percent_of_their_mean_size": 49.2}, "CCSD(T) against ωB97M-V": {"on_each_member's_sign": {"agree": 6, "disagree": 0}, "on_each_pair's_order": {"agree": 6, "disagree": 0, "too_close_to_tell": 9}, "mean_difference": 5.13, "mean_absolute_difference_as_percent_of_the_mean_size": 18.0, "mean_absolute_difference_in_changes_between_members_as_percent_of_their_mean_size": 91.6}}}, {"quantity": "the saddle point's enthalpy over the separate reactants at 298 K, in kJ/mol", "methods_and_checks": ["Single points, in Gaussian bases, on PBE0-D3(BJ) structures, with shared vibrational and spin–orbit terms. CCSD(T) is in a triple-zeta basis, with MP2's correction to quadruple zeta. A member may never have been made. The check that follows covers only the members that are marked as within it. A check on 9 measured activation energies (of β-hydride elimination from alkyls of B, Al and Ga, and of the decay of SiH4, Si2H6 and GeH4) missed its marks, as only 5 gave a saddle in PBE0. With ωB97M-V added for such saddles, 9 of the same cases give one, and ωB97M-V is off by a mean of 10 kJ/mol (6.3%), and most on Si2H6, whose saddle lies under its products. Its changes between like molecules are 83% off, and too few are clear for a verdict. Any complex of the two reactants isn't calculated here. Where a Lewis acid meets a base such as NH3 or H2O, the barrier from their complex can be higher by 100 kJ/mol or more."], "members": [{"member": "MoO2F2 (X = F)", "ωB97M-V": 42.2, "PBE0-D3(BJ)": 35.6, "r²SCAN-D4": 37.1, "ωB97M(2)": 39.8, "CCSD(T)": 34.1}, {"member": "MoO2Cl2 (X = Cl)", "ωB97M-V": 70.0, "PBE0-D3(BJ)": 60.3, "r²SCAN-D4": 59.6, "ωB97M(2)": 72.7, "CCSD(T)": 69.6}, {"member": "MoO2Br2 (X = Br)", "ωB97M-V": 75.9, "PBE0-D3(BJ)": 64.2, "r²SCAN-D4": 63.1, "ωB97M(2)": 82.0, "CCSD(T)": 77.8}, {"member": "MoO2(acac)2 (X = acac, acetylacetonato)", "note": "PBE0-D3(BJ) gave no saddle here that could be followed down to both sides, so for this barrier the structures and vibrations of the saddle and the reactants are ωB97M-V's. In enthalpy the saddle lies below the separate products, so parting those takes more than this barrier.", "ωB97M-V": 22.5, "PBE0-D3(BJ)": 17.1, "r²SCAN-D4": 19.9, "ωB97M(2)": 28.2, "CCSD(T)": 25.9}, {"member": "MoO2(Me-amd)2 (X = Me-amd, N,N'-dimethylacetamidinato)", "note": "In enthalpy the saddle lies below the separate products, so parting those takes more than this barrier. ", "ωB97M-V": 22.3, "PBE0-D3(BJ)": 9.0, "r²SCAN-D4": 8.4, "ωB97M(2)": 22.5, "CCSD(T)": 20.9}, {"member": "MoO2(iPr-amd)2 (X = iPr-amd, N,N'-diisopropylacetamidinato)", "ωB97M-V": 72.6, "PBE0-D3(BJ)": 53.7, "r²SCAN-D4": 53.9, "ωB97M(2)": 70.2}, {"member": "MoO2(tBu-amd)2 (X = tBu-amd, N,N'-di-tert-butylacetamidinato)", "ωB97M-V": 80.1, "PBE0-D3(BJ)": 67.2, "r²SCAN-D4": 59.4, "ωB97M(2)": 77.6}], "agreement": {"margin": 4.0, "all methods": {"on_each_member's_sign": {"agree": 7, "disagree": 0}, "on_each_pair's_order": {"agree": 15, "disagree": 1, "too_close_to_tell": 5}}, "PBE0-D3(BJ) against ωB97M-V": {"on_each_member's_sign": {"agree": 7, "disagree": 0}, "on_each_pair's_order": {"agree": 16, "disagree": 0, "too_close_to_tell": 5}, "mean_difference": -11.2, "mean_absolute_difference_as_percent_of_the_mean_size": 20.4, "mean_absolute_difference_in_changes_between_members_as_percent_of_their_mean_size": 18.4}, "r²SCAN-D4 against ωB97M-V": {"on_each_member's_sign": {"agree": 7, "disagree": 0}, "on_each_pair's_order": {"agree": 15, "disagree": 0, "too_close_to_tell": 6}, "mean_difference": -12.0, "mean_absolute_difference_as_percent_of_the_mean_size": 21.8, "mean_absolute_difference_in_changes_between_members_as_percent_of_their_mean_size": 27.4}, "ωB97M(2) against ωB97M-V": {"on_each_member's_sign": {"agree": 7, "disagree": 0}, "on_each_pair's_order": {"agree": 17, "disagree": 1, "too_close_to_tell": 3}, "mean_difference": 1.06, "mean_absolute_difference_as_percent_of_the_mean_size": 5.7, "mean_absolute_difference_in_changes_between_members_as_percent_of_their_mean_size": 15.2}, "CCSD(T) against ωB97M-V": {"on_each_member's_sign": {"agree": 5, "disagree": 0}, "on_each_pair's_order": {"agree": 9, "disagree": 0, "too_close_to_tell": 1}, "mean_difference": -0.92, "mean_absolute_difference_as_percent_of_the_mean_size": 6.5, "mean_absolute_difference_in_changes_between_members_as_percent_of_their_mean_size": 17.0}}}]}